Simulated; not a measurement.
{"formula": "Cs2MgHg2Te4", "space_group": "C2/m", "property": "Bader charges", "method": {"name": "r²SCAN+rVV10, with Bader's analysis of the density", "program": "our DFT code", "known_error": "In our tests on over 100 crystals, our DFT code's and VASP's mean charges of an element differed by 0.01 e in the median, and by about 0.3 e at most, in perchlorates, where our DFT code's match a calculation with all the electrons."}, "notes": ["Sites are numbered by element in the order of the structure's list, and are given only where an element's atoms differ by 0.05 e or more.", "A Bader charge is not an oxidation state: in a salt it's usually smaller, and in an alloy it also counts how the atoms share the space.", "Our own script averages the atoms' charges, and gives any maximum of the density on a bond between two like atoms of a non-metal or metalloid to those atoms.", "The values leave out spin–orbit coupling.", "The remaining notes are on the crystal's structure and ground state.", "Without spin–orbit coupling, a narrow gap in r²SCAN+rVV10 of a compound of Sb, Te, Hg or Tl can be too wide as well as too narrow.", "With spin–orbit coupling a gap in r²SCAN+rVV10 is usually too narrow, so it needn't be nearer the real one than the gap without."], "values": {"mean_charges_e": {"Cs": 0.76, "Mg": 1.63, "Hg": 0.12, "Te": -0.85}, "charges_of_unlike_sites_e": {"Te1": -0.63, "Te2": -1.06}, "mean_basin_volumes_Å3": {"Cs": 38.9, "Mg": 7.7, "Hg": 26.5, "Te": 46.0}}, "structure": {"cell": {"a": 17.444, "b": 4.458, "c": 8.702, "beta": 107.25}, "sites": [["Cs", "4i", 0.1261, 0, 0.5626], ["Mg", "2a", 0, 0, 0], ["Hg", "4i", 0.3338, 0, 0.0333], ["Te", "4i", 0.2026, 0, 0.1858], ["Te", "4i", 0.4929, 0, 0.2223]], "relaxed_in": "r²SCAN+rVV10", "starting_structure": "a calculated one from the Alexandria database"}, "ground_state": {"method": "r²SCAN+rVV10", "program": "our DFT code", "energy_above_hull_meV_per_atom": 39, "magnetic_order": "none"}, "run_times": {"this_property": ["Our DFT code, r²SCAN+rVV10 single point with Bader charges (9 atoms, 135 k-points): 13 s on 16 vCPUs (Intel Xeon)."]}}